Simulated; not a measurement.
{"formula": "LaCr2C2", "space_group": "Fddd", "property": "magnetocrystalline anisotropy and orbital moments", "method": {"name": "r²SCAN with spin–orbit coupling, in the projected form, by second variation, summed by tetrahedra, without the spins' canting", "program": "dft", "known_error": "On 20 ferromagnetic metals in our tests, given their measured structures and orders, it had the measured easy direction for 16 and the anisotropy constant within a factor of two for 10, but another order can reverse its sign. r²SCAN has no unique form for spins that can tilt. On 60 random magnets with small cells, in the DFT code but with smearing, older PAW data and coarser k-meshes, the spin–orbit part in its multicollinear form, which we trust less, differed from the projected form's by a median of 21%, and had the other sign for 6."}, "notes": ["The anisotropy is for 0 K, and includes the dipolar energy. We haven't tested the orbital moments against measurements.", "The remaining notes are on the crystal's structure and ground state.", "r²SCAN puts the magnetic metals Cr, Fe and Co too low in energy beside many of their compounds, so one that has been made can seem unstable, most of all where that element is among its competing phases.", "r²SCAN can give a metal moments that are too large, or that the real one lacks, and can choose the wrong order."], "values": {"anisotropy_constant_MJ_per_m3": 0.26, "anisotropy_energy_meV_per_magnetic_atom": 0.054, "easy_axis": "b", "hard_axis": "a", "direction_is_clear_of_the_k_point_error": true, "orbital_moments_μB": {"spins along b": {"Cr": -0.016}, "spins along c": {"Cr": -0.023}}}, "structure": {"origin_choice": 2, "cell": {"a": 6.459, "b": 8.906, "c": 9.234}, "sites": [["La", "8a", 0.125, 0.125, 0.125], ["Cr", "16g", 0.125, 0.125, 0.4913], ["C", "16f", 0.125, 0.4335, 0.125]], "relaxed_in": "r²SCAN", "starting_structure": "a calculated one from the Alexandria database"}, "ground_state": {"method": "r²SCAN", "program": "dft", "energy_above_hull_meV_per_atom": 94, "magnetic_order": "antiferromagnetic"}, "notes_on_the_results": {"notes": ["In the calculated order, spins are opposed in all of the Cr–Cr pairs at 2.47 Å and in all at 2.76 Å. The real crystal's pattern can be another.", "Spin–orbit coupling is added to the collinear state by second variation. In r²SCAN the spin moments within atomic spheres are Cr ±1.64 μB.", "The easiest direction is b. Spins along c cost 0.054 meV per magnetic atom more, and along a, the hardest, 0.136. The barrier between the first two is K = 0.262 MJ/m³, to within about 0.034 from the k-points and how they are summed.", "In meV per magnetic atom, the energy along c less that along b is made of +0.043 from spin–orbit coupling in second variation with smearing, +0.007 from removing the smearing and +0.005 from the dipolar fields between the atoms (without a sample's shape). Half the change in each element's spin–orbit energy is La +0.012, Cr +0.028, C +0.001. That splits what two elements cause together equally between them, and would add up to the first part if second order were exact.", "Orbital moments are means over a site's atoms, projected on orthogonalised (Löwdin) atomic orbitals, in second variation, and positive where parallel to the atom's spin.", "The dipolar part is summed over the spin density of the run without spin–orbit coupling. It leaves out each atom's field on itself, taking an atom to be all the points that lie nearest to it. With touching spheres as the atoms, it would be +0.008 meV per magnetic atom, in place of +0.005.", "In its projected form, r²SCAN sees the spin density only along the direction that is being tested, so a tilt of the spins away from that direction has no exchange field. Symmetry lets the spins cant when they lie along some of these directions. The projected form leaves out the energy of that canting, which can exceed the whole anisotropy, and reverse its sign.", "The finest k-mesh has 9,261 points. The directions' energies are summed on it by tetrahedra, which have no smearing but converge more slowly with the k-mesh. The density, the spin and orbital moments and the elements' shares have a Gaussian smearing of 0.1 eV. The PAW data and the cutoff, of 528 eV, are the defaults of the DFT code."]}, "run_times": {"this_property": ["r²SCAN single point (10 atoms, 7×7×7 k-mesh, spin-polarised): 56 s on 4 vCPUs (Intel Xeon).", "NumPy and SciPy, dipolar sum over the spin density: 9 s on 4 vCPUs (Intel Xeon).", "r²SCAN single point with force-theorem magnetic anisotropy, continued from the converged state, 2 runs (10 atoms, 7×7×7 k-mesh, spin-polarised): 12 min (14×14×14 k-mesh for the non-self-consistent bands) and 34 min (21×21×21 k-mesh for the non-self-consistent bands) on 4 vCPUs (Intel Xeon).", "Together these used 3.1 vCPU-hours."]}}